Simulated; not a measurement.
{"formula": "Sr2CrN3", "space_group": "P-1", "property": "spin–orbit splittings at the band edges", "method": {"name": "r²SCAN with spin–orbit coupling", "program": "dft", "known_error": "In our tests on 11 semiconductors with no atom heavier than tellurium, r²SCAN's split-off energies were typically 5% under the measured ones (in Carrier and Wei, arXiv:cond-mat/0403409), while its gaps are usually too narrow, and its spin splittings have had only one test against measurement (Sakano et al., arXiv:1205.3005)."}, "notes": ["The bands, and so the gap, were made self-consistent with spin–orbit coupling, with no atom moved.", "The crystal has an inversion, which with time reversal keeps every level twofold, so no band's spins are split.", "Coordinates of k are in the reciprocal axes of the conventional cell."], "structure": {"cell": {"a": 5.717, "b": 5.952, "c": 6.644, "alpha": 72.94, "beta": 67.99, "gamma": 64.38}, "sites": [["Sr", "2i", 0.084, 0.1851, 0.1699], ["Sr", "2i", 0.3417, 0.557, 0.3031], ["Cr", "2i", 0.3617, 0.0575, 0.6819], ["N", "2i", 0.1327, 0.3541, 0.7372], ["N", "2i", 0.3089, 0.9162, 0.4923], ["N", "2i", 0.4004, 0.8377, 0.909]], "relaxed_in": "r²SCAN", "starting_structure": "a measured one from the Crystallography Open Database"}, "values": {"r²SCAN_gap_without_the_coupling_eV": 0.93, "r²SCAN_gap_with_the_coupling_eV": 0.93, "valence_top_at": "near k = (0.16, 0.4, −0.07)", "conduction_bottom_at": "near k = (0.06, −0.2, 0.16)", "valence_spin_splitting_meV": 0, "valence_spin_splitting_coefficient_α_eV_Å": 0, "conduction_spin_splitting_meV": 0, "conduction_spin_splitting_coefficient_α_eV_Å": 0}, "ground_state": {"method": "r²SCAN", "program": "dft", "energy_above_hull_meV_per_atom": 0, "magnetic_order": "none"}, "notes_on_the_results": {"notes": ["Without the coupling, neither edge is a threefold level that lies clear of the other bands, so no split-off energy is given.", "The remaining notes are on the crystal's structure and ground state.", "At its size, the gap in r²SCAN is typically 20 to 40% too narrow, by our tests, and can be under half the real one."]}, "run_times": {"this_property": ["r²SCAN+SOC single point with band energies (12 atoms, 80 k-points, with a search for the band edges): 2.8 min on 16 vCPUs (AMD EPYC)."]}}